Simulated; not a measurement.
{"formula": "CrMnAs", "space_group": "F-43m", "property": "magnetic ordering temperature, exchange couplings and magnons", "method": {"name": "r²SCAN linear response, with a classical Monte Carlo", "program": "The DFT code and UppASD 6.0.2"}, "notes": ["The spins are turned slightly, with all the electrons free to relax, and the energy is mapped on E = −Σ J e·e over pairs of unit vectors, so a positive J favours parallel spins.", "The response is on a k-mesh of 1,728 points, with 42 empty bands and a smearing of 0.1 eV.", "The Curie–Weiss temperature is much rougher than an ordering temperature, and can have the wrong sign where couplings compete.", "A coupling's neighbours are the number of such pairs that an atom of its first site has, on average.", "The remaining notes are on the crystal's structure and ground state.", "r²SCAN puts the magnetic metals Cr, Fe and Co too low in energy beside many of their compounds, so one that has been made can seem unstable, most of all where that element is among its competing phases.", "r²SCAN can give a metal moments that are too large, or that the real one lacks, and can choose the wrong order.", "r²SCAN's large moments on Cr or Mn made several metals' volumes over 5% too large in our tests."], "caution": "Some of these results are doubtful; see the notes after them.", "values": {"curie_temperature_K": 2350, "mean_field_temperature_K": 3450, "curie_weiss_temperature_K": -3720, "model_keeps_the_order": true, "magnon_bandwidth_meV": 583, "mean_spins_with_what_they_induce_μB": {"Cr": 3.53, "Mn": 3.46}, "chief_couplings": [{"pair": "Cr–Mn", "distance_Å": 2.52, "neighbours": 4, "spins": "opposed", "J_meV": -217.9}, {"pair": "Cr–Mn", "distance_Å": 4.82, "neighbours": 12, "spins": "opposed", "J_meV": -10.5}, {"pair": "Cr–Mn", "distance_Å": 7.56, "neighbours": 12, "spins": "opposed", "J_meV": 3.6}, {"pair": "Cr–Mn", "distance_Å": 7.56, "neighbours": 4, "spins": "opposed", "J_meV": 0.8}, {"pair": "Cr–Cr", "distance_Å": 4.11, "neighbours": 12, "spins": "parallel", "J_meV": -12.4}, {"pair": "Cr–Cr", "distance_Å": 5.82, "neighbours": 6, "spins": "parallel", "J_meV": 30.7}, {"pair": "Mn–Mn", "distance_Å": 4.11, "neighbours": 12, "spins": "parallel", "J_meV": -8.6}]}, "structure": {"cell": {"a": 5.819}, "sites": [["Cr", "4a", 0, 0, 0], ["Mn", "4c", 0.25, 0.25, 0.25], ["As", "4b", 0.5, 0.5, 0.5]], "relaxed_in": "r²SCAN", "starting_structure": "a calculated one from the Open Quantum Materials Database"}, "ground_state": {"method": "r²SCAN", "program": "dft", "energy_above_hull_meV_per_atom": 143, "magnetic_order": "ferrimagnetic"}, "notes_on_the_results": {"notes": ["Its ordering temperature is far above any that has been measured, so it is probably much too high.", "In this calculation it is a metal.", "All of one atom's couplings add up to: Cr +937, Mn +844 meV. In such a sum each counts as positive where it favours this order. The model fades them out between 7 and 14 Å, and each sum is of the faded ones, though the chief couplings are given whole. In the model, parallel spins lie 926 meV per spin above this order, with the structure held.", "In the model this order is stable against every small turn, so no spiral, canting or other order lies lower.", "The magnons are from linear spin-wave theory without anisotropy, and long waves travel at 120 km/s. The higher magnons would be broadened by the electrons' spin flips.", "The remaining notes are on the crystal's structure and ground state.", "Another structure of this formula, one from the Materials Project in space group P4/nmm, lies 115 meV per atom below the crystal."]}, "run_times": {"this_property": ["r²SCAN single point (3 atoms, 7×7×7 k-mesh, spin-polarised, light settings): 6 s on 4 vCPUs (Intel Xeon).", "r²SCAN single point with exchange couplings (3 atoms, 12×12×12 k-mesh, spin-polarised): 3.2 min on 16 vCPUs (Intel Xeon).", "UppASD, classical Heisenberg Monte Carlo temperature scan with the model's ground state and spin waves (2 spins and 464 couplings per cell, supercells of some thousands of spins): 39 s on 16 vCPUs (AMD EPYC).", "Together these used 63 vCPU-minutes."]}}